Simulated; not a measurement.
{"formula": "Hf2PtP", "space_group": "P2_1/m", "property": "optical response and colour of a metal", "method": {"name": "r²SCAN", "program": "dft", "known_error": "In our tests on 21 metals, its reflectance near 633 nm missed the measured one by 4 percentage points in the median, but by 19 to 28 in copper, TiN and AuAl₂, and in an earlier test by 38 in VN."}, "notes": ["The spectrum is that of independent particles, without local fields or spin–orbit coupling. The free electrons' damping isn't calculated, but taken as 0.1 eV. The transitions between bands are smeared by 0.1 eV, and their lifetimes, which would smooth peaks and dips, are left out.", "A reflectance is a flat surface's at normal incidence, and the colour is that of its mirror reflection in daylight. They and ε are means over polarisations. The film is free-standing and has that mean ε, and the sunlight is AM1.5G. The sphere is far smaller than the wavelength, and a value for a range is a mean over photon energy.", "The lowest plasmon is taken as the first energy at which ε₁ rises through zero with an ε₂ under 2, or under 5 if that zero is sharp. The strongest peak of energy loss can lie far higher. Over 8 eV ε₁ often grazes zero, so the plasmon can be many eV wide, and another zero could have counted. Its energy hasn't been tested against measurement."], "values": {"unscreened_plasma_energy_of_free_electrons_eV": 3.17, "least_unscreened_plasma_energy_over_polarisations_eV": 2.1, "polarisation_of_plasmon_and_onset": "in the direction in which the crystal conducts best", "lowest_plasmon_eV": 18.58, "interband_onset_eV": null, "reflectance_percent": {"450 nm": 41, "550 nm": 43, "633 nm": 45, "650 nm": 45}, "permittivity_at_633_nm": {"ε1": 4.1, "ε2": 15}, "interband_ε2": {"0.5 eV": 33, "0.75 eV": 39, "1 eV": 31, "1.25 eV": 29, "1.5 eV": 21, "2 eV": 14, "3 eV": 12, "5 eV": 12}, "colour_CIELAB": {"L*": 72, "a*": 0, "b*": 2, "C*": 2}, "sunlight_absorbed_by_an_opaque_piece_percent": 49, "daylight_through_a_10_nm_film_percent": 31, "width_of_hyperbolic_range_eV": 0.0, "absorption_of_a_small_sphere_in_water_um2_per_um3": {"400 to 700 nm": 13, "700 to 1350 nm": 5.9}, "mean_interband_ε2_from_800_to_2500_nm": 31}, "structure": {"cell": {"a": 5.338, "b": 3.676, "c": 7.698, "beta": 109.57}, "sites": [["Hf", "2e", 0.2177, 0.25, 0.4183], ["Hf", "2e", 0.7222, 0.25, 0.9332], ["Pt", "2e", 0.638, 0.25, 0.2981], ["P", "2e", 0.1169, 0.25, 0.8006]], "relaxed_in": "r²SCAN", "starting_structure": "a calculated one from the Alexandria database"}, "ground_state": {"method": "r²SCAN", "program": "dft", "energy_above_hull_meV_per_atom": 106, "magnetic_order": "none"}, "notes_on_the_results": {"notes": ["The free electrons' plasma energy is 3.17 eV (4.5 along b, 2.3 at 9° from a and 2.1 nearly perpendicular to the ab plane). The plasmon is given for light polarised in the direction in which the crystal conducts best. That polarisation's ε₁ first rises through zero at 1.17 eV, but with an ε₂ of 25 that is too damped to count as a plasmon. The lowest zero that is sharp, or has little loss, is the plasmon at 18.58 eV.", "For light polarised in the direction in which the crystal conducts best, the ε₂ of the transitions between bands is already over 1 at 0.3 eV, the lowest energy that is looked at, so no onset is given. A clear window, in which it stays under 1 just above the plasmon, is looked for only where the plasmon lies under 5 eV.", "At 633 nm, depending on the polarisation, the reflectance runs from 41 to 47%, a contrast of 6 points.", "The absorption of a small sphere of it in water has no strong, clear peak between 0.5 and 5 eV, but rises to 39 μm² per μm³ by 5 eV. The sphere's plasmon needs ε₁ near −3.5 and a small ε₂.", "From 4.78 eV to 7.01 eV, ε₁ is negative for one polarisation and positive for another, and that is the widest of several such stretches. But to count as hyperbolic it has to be larger in size than ε₂ in both, and no such range is 0.05 eV wide. Within that stretch it comes nearest at 5.36 eV, where ε is −1.4 + 10i along b and 1.4 + 9.6i at 15° from a."]}, "run_times": {"this_property": ["r²SCAN single point with independent-particle optics (8 atoms, 420 k-points, 210-point k-mesh for the optics, 149 bands, k·p interpolation between the k-points): 1.8 min on 4 vCPUs (AMD EPYC)."]}}